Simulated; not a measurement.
{"formula": "Y10Si3Sb3", "space_group": "P-62m", "property": "electric field gradients and quadrupole couplings", "method": {"name": "r²SCAN", "program": "dft", "known_error": "In our tests on 74 crystals, 83 quadrupole couplings of various elements lay typically 10% from the measured ones, and within 25% four times in five, though small ones can be far off."}, "notes": ["The gradients are for atoms at rest. Vzz is the tensor's principal value of largest size. A coupling is the size of eQVzz/h, for the isotope's tabulated quadrupole moment Q (Stone, IAEA, INDC(NDS)-0833, 2021). A site's number counts its element's sites in the structure's order.", "Spin–orbit coupling is left out, which can move the gradients at and beside Sb. In our tests it moved some heavy elements' by next to nothing, and Bi's in Bi₂Se₃ by over half."], "caution": "Some of these results are doubtful; see the notes after them.", "structure": {"cell": {"a": 8.709, "c": 6.39}, "sites": [["Y", "3f", 0.2453, 0, 0], ["Y", "3g", 0.7564, 0, 0.5], ["Y", "4h", "1/3", "2/3", 0.24], ["Si", "3f", 0.6118, 0, 0], ["Sb", "3g", 0.3941, 0, 0.5]], "relaxed_in": "r²SCAN", "starting_structure": "a guess, made by putting other elements into another crystal's structure, and relaxing or resizing it with learned potentials"}, "values": {"sites": {"Y1": {"Vzz_1e21_V_per_m2": -7.47, "asymmetry": 0.76}, "Y2": {"Vzz_1e21_V_per_m2": -3.84, "asymmetry": 0.79}, "Y3": {"Vzz_1e21_V_per_m2": 3.13, "asymmetry": 0.0}, "Si": {"Vzz_1e21_V_per_m2": 2.57, "asymmetry": 0.2}, "Sb": {"Vzz_1e21_V_per_m2": 9.58, "asymmetry": 0.25, "Vzz_axis": "along c", "isotope": "121Sb", "quadrupole_coupling_size_MHz": 126, "highest_NQR_line_MHz": 37.3}}}, "ground_state": {"method": "r²SCAN", "program": "dft", "energy_above_hull_meV_per_atom": 33, "magnetic_order": "none"}, "notes_on_the_results": {"notes": ["By Löwdin's projections, Sb's p orbital along the axis of Vzz holds 1.25 electrons, and the two across it 1.30 each on average. These counts move charge from anions to cations, so they compare only between sites with like neighbours, and to about 0.03 electron. In our tests an imbalance of under 0.2 electron followed the gradient poorly.", "At Y1, Y2, Y3 and Si, a coarser mesh of k-points may change the gradient by up to a quarter, or by 0.04 × 10²¹ V/m² where it is small."]}, "run_times": {"this_property": ["r²SCAN single point with electric field gradients (16 atoms, 640 k-points): 23 s on 16 vCPUs (AMD EPYC).", "r²SCAN single point with electric field gradients (16 atoms, 288 k-points): 49 s on 4 vCPUs (AMD EPYC).", "r²SCAN single point (16 atoms, 288 k-points): 54 s on 4 vCPUs (AMD EPYC).", "Together these used 13 vCPU-minutes."]}}